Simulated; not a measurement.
{"formula": "CdP4", "space_group": "P2_1/c", "property": "point defect", "of": {"defect": "Si on P's site", "site": ["P", "4e", 0.3995, 0.602, 0.1003]}, "method": {"name": "r²SCAN supercell at one k-point, searched from several starting structures in PBEsol, corrected for its size, and set against HSE06's band edges", "program": "VASP 6.6.1, with our DFT code for the band edges and the permittivity, and pydefect 0.10.1 for the correction", "known_error": "Twenty-four acceptors' levels were 0.26 eV from measured ones on average, and mostly too deep; formation energies were 0.5 eV off for Schottky and Frenkel pairs, nearly all in halides, and a like calculation of neutral oxygen vacancies was 0.8 eV off."}, "notes": ["Charges from +1 to −1 were calculated, in a supercell of 50 atoms whose images lie 10.0 Å apart. There, at one mean-value k-point, away from Γ, VASP relaxed nine defect structures with PBEsol, and then, with r²SCAN, the best at each charge that the defect held. A relaxation stops, often at its first step in the second functional, once it is predicted to gain under 4 meV more in the first or 8 meV in the second, and that gain is counted. One that runs out of steps may have up to 50 meV left. The size correction (after Kumagai and Oba) uses a static permittivity of 16 to 26 by axis. Of two sites it is on the one that is lowest at a charge of −1, by 0.56 eV in PBEsol. Its other charges were started only there, and on another site its levels may differ.", "Only the nearest neighbours are listed, so longer bonds may be left out."], "values": {"host_band_gap_eV": 1.03, "stable_charges": [0, -1], "transition_levels": [{"charges": "0/-1", "above_valence_band_eV": 0.01, "below_conduction_band_eV": 1.02, "kind": "shallow acceptor"}], "formation_energy_with_fermi_level_at_valence_band_top_eV": {"0": 0.94, "-1": 0.95}, "formation_energy_with_fermi_level_in_mid_gap_eV": 0.44, "growth_for_these_energies": {"favours_the_defect": "most", "chemical_potentials_from_elements_at_0_K_eV": {"Si": -0.46, "P": -0.01}, "in_equilibrium_with": ["solid SiP₂ from the Materials Project", "solid CdSiP₂ from the Materials Project"]}}, "structure": {"cell": {"a": 5.289, "b": 5.176, "c": 7.66, "beta": 99.41}, "sites": [["Cd", "2a", 0, 0, 0], ["P", "4e", 0.2623, 0.2104, 0.7519], ["P", "4e", 0.3995, 0.602, 0.1003]], "relaxed_in": "r²SCAN", "starting_structure": "a measured one from the Crystallography Open Database"}, "ground_state": {"method": "r²SCAN", "program": "our DFT code", "energy_above_hull_meV_per_atom": 0, "magnetic_order": "none"}, "repeats": [{"of": "the study of a defect", "report": ["With r²SCAN, our DFT code recomputed the charge states that are stable or nearly so, on VASP's structures, with its own PAW files and elemental energies. The conditions of growth, the permittivity and HSE06's shift of the band edges weren't recomputed. Our DFT code's orbitals weren't examined, so VASP's runs decide which states count, and which of them move with a band edge. VASP's values are in brackets. Counting from the valence-band top, it has (0/−1) shallow, under 0.01 eV from the valence-band top by a hydrogen-like model (shallow, under 0.01 eV from the valence-band top by a hydrogen-like model). The defect's formation energy in mid-gap is 0.45 eV (0.44 eV). A shallow level comes from our DFT code's own mass, but the search for a deeper state wasn't repeated.", "VASP finds no donor level, and the states that our DFT code repeated give none. A shallow level is a hydrogen-like estimate from our DFT code's own mass, and the search for a deeper state wasn't repeated."], "run_times": {"this_calculation": ["Our DFT code, r²SCAN single point, 2 runs (50 atoms, 1 k-point): 16 s and 18 s (charged cell) on 4 vCPUs (AMD EPYC).", "pydefect, finite-size charge corrections: 2 s on 4 vCPUs (AMD EPYC).", "Our DFT code, r²SCAN single point with band energies (10 atoms, 90 k-points, bands at 26 k-points): 13 s on 4 vCPUs (AMD EPYC).", "Together these used 3.3 vCPU-minutes."]}}], "notes_on_the_results": {"notes": ["Aligned by the mean electrostatic potential, HSE06's valence-band top lies 0.24 eV below r²SCAN's, and its conduction-band bottom 0.17 eV above r²SCAN's, whose gap is 0.62 eV with the supercell's settings. Unless it is said below, a deep level stays put while those edges move, so its depth changes by that edge's shift.", "The level (0/−1) is shallow: no deeper state of its hole was found by a search that began in PBEsol, and a hydrogen-like model with a calculated band mass of 0.25 free-electron masses binds it by under 0.01 eV.", "At a charge of −1, it has 3 P at 2.23 to 2.29 Å and 1 Cd at 2.61 Å, where P had 3 P at 2.18 to 2.27 Å.", "With the Fermi level less than 0.08 eV below the conduction-band bottom its energy is below zero, so it would form until it had pushed the Fermi level back.", "The remaining notes are on the crystal's structure and ground state.", "At its size, the gap in r²SCAN is typically 20 to 40% too narrow, by our tests, and can be under half the real one."]}, "run_times": {"this_property": ["Our DFT code, r²SCAN single point (10 atoms, 48 k-points): 8 s on 4 vCPUs (AMD EPYC).", "Our DFT code, HSE06 single point with band energies (10 atoms, 72 k-points, bands at 5 k-points): 91 s on 16 vCPUs (AMD EPYC).", "Our DFT code, r²SCAN single point with band energies (10 atoms, 90 k-points, bands at 4 k-points): 10 s on 4 vCPUs (AMD EPYC).", "Our DFT code, r²SCAN DFPT Γ-point phonons, permittivity and Born charges with their ground state (10 atoms, 120 k-points, 486-point k-mesh for the density and further k-points of its own for the field's response): 78 s on 16 vCPUs (AMD EPYC).", "Our DFT code, r²SCAN DFPT Γ-point phonons with their ground state (10 atoms, 420 k-points): 64 s on 16 vCPUs (AMD EPYC).", "pydefect, finite-size charge corrections, 8 runs: 2 to 3 s each on 4 vCPUs, summing to 21 s.", "Its runs, timed or not, include those on the perfect crystal, and any on an element, but not those behind its hull of competing phases."]}}